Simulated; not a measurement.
{"formula": "La2Pd4GeSb3", "space_group": "P-4m2", "property": "orbital make-up of the electronic states", "method": {"name": "r²SCAN, with Löwdin's projections of the states", "program": "our DFT code", "known_error": "In our tests on 61 crystals, our DFT code and VASP agreed within 0.05 eV on a centre and 1 point on a share nine times in ten, but another choice of orbitals often changes a share by 10 to 60% of itself, and typically moves a centre by 0.1 eV, or by 0.3 for an early metal's d and 0.7 for a metal's p."}, "notes": ["Our DFT code projects the states on free atoms' orbitals, made orthogonal by Löwdin's method, and our own script averages over energy, so counts and shares are approximate.", "A shell's centre is the mean energy of the middle 80% of its filled states, over all its element's atoms, and its marks are the means around their 10% and 90% points. Its count includes its share of the bonds, so a formally empty shell has one too.", "Energies are from the Fermi level, and states are counted down to −12 eV, or −17 for La 5d, Ge 4s, Ge 4p, Sb 5s and Sb 5p. A shell may have gaps between its marks, so its centre is a mean and needn't be a level. Weight in a distant band can pull a mark far out, and the centre too.", "Densities of states are of both spins, and are converged to about 5%, except beside narrow peaks and in dips. Those at the Fermi level are averaged over about 0.1 eV, so beside a steep edge they take in its tail.", "The rest of the states lies in shells that aren't named, such as most elements' outer s, or in no orbital, as between the atoms. Most metals' empty p shells aren't projected on, so their neighbours' counts and shares take in part of that weight.", "The d shell of La is wide enough to take in part of the neighbours' states, so its weight in the filled states and at the Fermi level can be too high.", "The f shell of La is empty in the free atom, so its count is mixed in from other states, and its weight in the filled states and at the Fermi level depends much on the projection.", "These states are calculated without spin–orbit coupling, which would split Sb 5p."], "structure": {"cell": {"a": 4.577, "c": 10.533}, "sites": [["La", "2g", 0, 0.5, 0.251], ["Pd", "1a", 0, 0, 0], ["Pd", "1b", 0.5, 0.5, 0], ["Pd", "2g", 0, 0.5, 0.6188], ["Ge", "1c", 0.5, 0.5, 0.5], ["Sb", "1d", 0, 0, 0.5], ["Sb", "2g", 0, 0.5, 0.8669]], "relaxed_in": "r²SCAN", "starting_structure": "a calculated one from the Alexandria database"}, "values": {"filled_shells": {"La 5d": {"electrons_per_atom": 2.1, "centre_eV": -2.41, "lower_mark_eV": null, "upper_mark_eV": -0.4}, "La 4f": {"electrons_per_atom": 0.2, "centre_eV": -1.7, "lower_mark_eV": -5.0, "upper_mark_eV": -0.2}, "Pd 4d": {"electrons_per_atom": 9.3, "centre_eV": -3.49, "lower_mark_eV": -5.0, "upper_mark_eV": -1.8}, "Ge 4s": {"electrons_per_atom": 1.6, "centre_eV": -8.28, "lower_mark_eV": -10.4, "upper_mark_eV": -1.7}, "Ge 4p": {"electrons_per_atom": 2.7, "centre_eV": -3.2, "lower_mark_eV": -6.4, "upper_mark_eV": -0.7}, "Sb 5s": {"electrons_per_atom": 1.5, "centre_eV": -9.99, "lower_mark_eV": -11.0, "upper_mark_eV": -4.6}, "Sb 5p": {"electrons_per_atom": 3.4, "centre_eV": -3.49, "lower_mark_eV": -5.5, "upper_mark_eV": -0.7}}, "states_at_the_fermi_level_per_eV_per_atom": 0.41, "mean_states_per_eV_per_atom_in_ranges_from_the_fermi_level": {"−1.5 to 0 eV": 0.59, "−0.3 to 0 eV": 0.45, "0 to 0.3 eV": 0.36, "0 to 1.5 eV": 0.35}, "shares_at_the_fermi_level_percent": {"Sb 5p": 27, "Pd 4d": 24, "La 5d": 24, "Ge 4p": 9, "La 4f": 5, "Sb 5s": 3, "Ge 4s": 2, "the rest": 6}, "states_at_the_fermi_level_per_eV_per_atom_of_its_element": {"La 5d": 0.49, "La 4f": 0.1, "Pd 4d": 0.25, "Ge 4s": 0.071, "Ge 4p": 0.37, "Sb 5s": 0.043, "Sb 5p": 0.37}}, "ground_state": {"method": "r²SCAN", "program": "our DFT code", "energy_above_hull_meV_per_atom": 6, "magnetic_order": "none"}, "notes_on_the_results": {"notes": ["Part of La 5d lies far down, among the s bands, which pull its lower mark down to −7.5 eV, so that isn't given as a value.", "Within 1.5 eV of the Fermi level the density of states, per eV and atom and averaged over about 0.1 eV, is highest (0.75) at −1.10 eV. Within 1.5 eV of the Fermi level it is lowest (0.31) at +0.75 eV."]}, "run_times": {"this_property": ["Our DFT code, r²SCAN single point with density of states (10 atoms, 256 k-points, 1,372-point k-mesh for the density of states): 38 s on 16 vCPUs (AMD EPYC)."]}}